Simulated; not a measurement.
{"formula": "CaAgScCl6", "space_group": "P-31c", "property": "effective masses", "method": {"name": "r²SCAN+rVV10 without spin–orbit coupling or phonons, as the bare bands' conductivity masses, averaged over each edge's carriers at 300 K", "program": "The DFT code and BoltzTraP2 26.3.1", "known_error": "In our tests against HSE06 with spin–orbit coupling, r²SCAN's mean masses were 8% off for the electrons of 12 semiconductors and 13% off for the holes of nine, which were mostly too light."}, "notes": ["A carrier's mass is the harmonic mean over directions.", "The distance to the next band is the least at one k-point, among the states within 0.1 eV of the edge.", "Coordinates of k are in the reciprocal axes of the conventional cell.", "The remaining notes are on the crystal's structure and ground state.", "r²SCAN+rVV10 puts Cu's and Ag's filled d levels too high, so such a compound's gap is typically 1 to 2 eV too narrow, and can close."], "values": {"electron_mass_mₑ": 2.3, "electron_masses_by_direction_mₑ": {"in the ab plane": 2.3, "along c": 2.2}, "electron_density_of_states_mass_mₑ": 3.3, "effective_density_of_conduction_states_at_300_K_per_cm3": 1.5e+20, "conduction_bottom_at": "near k = (0.33, 0.33, 0.45)", "distance_to_the_next_conduction_band_eV": 0.02, "hole_mass_mₑ": 1.8, "hole_masses_by_direction_mₑ": {"in the ab plane": 1.9, "along c": 1.6}, "hole_density_of_states_mass_mₑ": 4.9, "effective_density_of_valence_states_at_300_K_per_cm3": 2.7e+20, "valence_top_at": "M", "distance_to_the_next_valence_band_eV": 0.0}, "structure": {"cell": {"a": 6.658, "c": 11.63}, "sites": [["Ag", "2b", 0, 0, 0], ["Ca", "2c", "1/3", "2/3", 0.25], ["Sc", "2d", "2/3", "1/3", 0.25], ["Cl", "12i", 0.0258, 0.3606, 0.6271]], "relaxed_in": "r²SCAN+rVV10", "starting_structure": "a calculated one from the Alexandria database"}, "ground_state": {"method": "r²SCAN+rVV10", "program": "dft", "energy_above_hull_meV_per_atom": 15, "magnetic_order": "none"}, "run_times": {"this_property": ["r²SCAN+rVV10 single point with band energies, 6 runs (18 atoms, 32 k-points): from 4 s (bands at 14 k-points) to 90 s (bands at 320 k-points) on 16 vCPUs, summing to 3.5 min.", "r²SCAN+rVV10 single point with band energies (18 atoms, 32 k-points, bands at 1 k-point): 13 s on 4 vCPUs (Intel Xeon).", "BoltzTraP2, band interpolation and Boltzmann transport (18 atoms, 10 bands, 401 irreducible k-points): 11 s on 4 vCPUs (AMD EPYC).", "Together these used 57 vCPU-minutes."]}}